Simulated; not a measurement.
{"formula": "RbCeIn2Cl6", "space_group": "R3", "property": "magnetic ordering temperature, exchange couplings and magnons", "method": {"name": "r²SCAN+U (U = 1 eV on Ce) fit to collinear orders' energies, with a classical Monte Carlo", "program": "The DFT code and UppASD 6.0.2", "known_error": "Our tests had too few crystals with such spins to give its error."}, "notes": ["These values belong to the calculated collinear order, which may well not be the real one, and another order would have others.", "The couplings are from the energies of collinear orders, with the relaxed crystal held. 10 runs were made, in cells of up to 40 atoms. The k-meshes have 12 to 18 points.", "The remaining notes are on the crystal's structure and ground state.", "In our tests on UO₂, CeO₂ and CeF₃, the gap in r²SCAN+U was about 1 to 3 eV too narrow (against the measured gaps in Chen and Kaltsoyannis, J. Phys. Chem. C 126, 11426, 2022; Lukens et al., Chemical Science, 2023; and Itoh et al., Journal of Luminescence, 2009).", "r²SCAN+U can choose the wrong magnetic order, or give one to a crystal that really has none."], "caution": "Some of these results are doubtful; see the notes after them.", "values": {"curie_temperature_K": null}, "structure": {"cell": {"a": 8.03, "c": 19.168}, "sites": [["Rb", "3a", 0, 0, 0], ["Ce", "3a", 0, 0, 0.4839], ["In", "3a", 0, 0, 0.271], ["In", "3a", 0, 0, 0.7797], ["Cl", "9b", 0.0043, 0.2618, 0.3864], ["Cl", "9b", 0.0045, 0.6011, 0.2192]], "relaxed_in": "r²SCAN+U (U = 1 eV on Ce)", "starting_structure": "a calculated one from the Alexandria database"}, "ground_state": {"method": "r²SCAN+U", "program": "dft", "energy_above_hull_meV_per_atom": 54, "magnetic_order": "ferromagnetic", "kind_of_order_is_decided_in_this_method": false}, "notes_on_the_results": {"notes": ["The fit is too poor for any of the figures below to be given as a value. Such a misfit comes from couplings of more than two spins, from orbitals that are filled differently in different orders, or from longer couplings than could be fitted.", "They are fitted to E = −Σ J e·e over pairs of unit vectors, so a positive J favours parallel spins. There are 2 couplings, out to 8.0 Å, which take in those of longer bonds. The fit misses the energies by 0.00 meV per spin, where those energies span 0.00 meV per spin. The spins are Ce 1.0 μB, by the orders' net moments. Spin–orbit coupling is left out, and the functional describes the f moments of Ce badly, so what follows may be far from the truth.", "No coupling reaches 0.01 meV, so its spins are as good as free, and there are no values.", "The remaining notes are on the crystal's structure and ground state.", "The magnetic order is undecided, since the lowest states are too close to rank with confidence. The spins lie 7.9 Å or more apart and hardly couple, so they would be paramagnetic at all but the lowest temperatures."]}, "run_times": {"this_property": ["r²SCAN+U single point, 8 runs (spin-polarised): from 59 s (20 atoms, 18 k-points) to 4.5 min (40 atoms, 12 k-points) on 16 vCPUs (Intel Xeon), summing to 19 min.", "r²SCAN+U single point, 2 runs (20 atoms, 16 k-points, spin-polarised): 42 to 59 s each on 4 vCPUs (AMD EPYC).", "Together these used 5.2 vCPU-hours."]}}